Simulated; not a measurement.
{"step": "CH3CCH2* → CH2CCH2* + H*", "face": "NiAl(100)", "about": "Part of a network of reactions for the thermal atomic layer deposition of NiAl on itself. The slab was cut from the crystal at rev-vdW-DF2's lattice (a = 2.881 Å), and is 8.6 Å thick, with its lowest 57% of atoms held and Al outermost. In rev-vdW-DF2 its surface energy is 26% above that of the lowest face that was tried, (110), at chemical potentials midway between those of the film's equilibria with its two neighbouring solids. In rev-vdW-DF2's tests of this slab with Cl, CO and an adatom, a finer k-mesh than the energies' moved an energy of adsorption by up to 0.02 eV (1.4%), a wider cell (where the site was the same) by 0.007 eV (0.4%), and more held layers by 0.03 eV (1.9%), where the percentages are of those energies' mean size.", "method": "Plane-wave PAW DFT in our DFT code. rev-vdW-DF2 made the structures and vibrations, from starts that learned potentials proposed, and r²SCAN+rVV10, optB88-vdW and RPBE are single points on those structures. optB88-vdW is close kin to rev-vdW-DF2, so their agreement shows little, and RPBE has no dispersion, so it binds large fragments too weakly. A star marks what is adsorbed. Each fragment is alone in its cell on a clean face, where a film that grows is crowded and rough. Energies are electronic, with no zero-point energy unless they say so. The slab is Al48Ni36, with its lowest 48 atoms held, in a cell of 1.00 nm² by 25 Å, with a dipole correction. Its k-mesh is 2×2 shifted for structures and 3×3 shifted for energies, which are extrapolated from a Gaussian smearing of 0.2 eV. Each energy had a search for lower electronic states. rev-vdW-DF2's also tested for a magnet, and the other methods have spin only where it found one. Wavenumbers are with the slab held still, so by the reduced mass the stretch of a bond to one of its atoms is too low, by up to about half where that atom is much the lighter. Reactants and products are each at their lowest found, and apart, from runs that aren't among those timed here. Atoms count as bonded within 1.22 times the sum of their covalent radii plus 0.1 Å, and hollows of different stacking aren't told apart.", "search": "The learned potential PET-MAD began 18 scans and 40 guesses with the bonds half made, and refined the lowest, which it also tried at 24 other places. Another learned potential climbed from 32 copies of the lowest tops. DFT tried 3 of the lowest paths, and a lower one may exist. Moves between sites and conformers are taken to be faster than the step. One calculator jumped between all these structures, which is the likely cause of any warning on its trajectory's energy.", "known_errors": ["Against 15 barriers of small molecules on Ru, Rh, Ir and NiAl, derived from measurements (three are those of functionals that match molecular beams, one of them RPBE), the mean absolute error was 0.41 eV (46% of the mean size) in rev-vdW-DF2, 0.50 (55%) in r²SCAN+rVV10, 0.35 (39%) in optB88-vdW and 0.16 (18%) in RPBE. On average rev-vdW-DF2 put the 7 from the gas 0.56 eV (77%) too low, the 5 splittings on the surface 0.29 eV (31%) too low and the 3 recombinations 0.28 eV (22%) too high. In rev-vdW-DF2, 29 differences between them of over 0.2 eV (0.87 on average) were 58% off, and 86% had the right sign. So rev-vdW-DF2 missed our pass mark (0.2 eV and 25%, with differences under 50% off and 85% right in sign). RPBE met it. Trends between faces are barely tested. No measured case had a halogen, a precursor or a large ligand, or was on Mo or a silicide.", "A random 162 steps were searched again on PET-MAD alone, about three times as hard and from another seed. In rev-vdW-DF2 its top was over 0.1 eV lower (about 14% of a typical barrier) in 24, and that much higher in 11. Only 10 of the lower ones were converged saddles that lead to the products, and those were at most 0.5 eV lower.", "As a test of the program alone, VASP made r²SCAN+rVV10 single points on the same structures for 1099 steps of smaller fragments without spin. Its barriers differed from our DFT code's by a mean 0.004 eV (0.6% of their mean size), and by at most 0.03."], "outcome": "The top is a saddle that was converged on DFT's forces, with a negative curvature along its mode. DFT relaxations from its two sides gave the structures before and after it. Those could stop at 0.05 eV/Å, so either may be a shelf and no true minimum.", "top_above_the_reactants_eV": {"rev-vdW-DF2": 0.96, "r²SCAN+rVV10": 1.0, "optB88-vdW": 1.0, "RPBE": 1.04, "range": "0.08 eV, 8% of their mean size (0.04 eV without RPBE)"}, "reaction_energy_eV": {"rev-vdW-DF2": -0.41, "r²SCAN+rVV10": -0.47, "optB88-vdW": -0.46, "RPBE": -0.32, "range": "0.15 eV, 36% of their mean size (0.06 eV without RPBE)", "signs": "agree"}, "rates": {"about": "By transition-state theory, at kT/h over the highest in free energy of the top and the two sides, with no tunnelling, diffusion or count of equivalent paths. Where two fragments meet, a constant is per site, and is to be multiplied by both coverages. The adsorbate's atoms vibrate harmonically on a rigid slab, with imaginary modes and those under 50 cm⁻¹ raised to that, which understates the entropy of what is loosely bound.", "°C": [200, 300, 400], "forward": {"rev-vdW-DF2_zero_point_change_to_the_top_eV": -0.13, "rev-vdW-DF2_prefactor_over_the_top_at_300_°C_per_s": "4.2e+12", "log10_rate_constant_per_s": {"rev-vdW-DF2": [3.7, 5.3, 6.4], "r²SCAN+rVV10": [3.3, 4.9, 6.1], "optB88-vdW": [3.3, 4.9, 6.1], "RPBE": [2.8, 4.6, 5.8], "range": [0.9, 0.7, 0.6], "range_without_RPBE": [0.4, 0.4, 0.3]}}, "backward": {"rev-vdW-DF2_zero_point_change_to_the_top_eV": -0.03, "rev-vdW-DF2_prefactor_over_the_top_at_300_°C_per_s": "7.7e+12", "log10_rate_constant_per_s": {"rev-vdW-DF2": [-1.4, 1.1, 2.9], "r²SCAN+rVV10": [-2.5, 0.2, 2.1], "optB88-vdW": [-2.3, 0.4, 2.2], "RPBE": [-1.3, 1.2, 3.0], "range": [1.2, 1.0, 0.9], "range_without_RPBE": [1.1, 0.9, 0.8]}}}, "in_rev-vdW-DF2": {"apart": {"CH3CCH2*": "C to 2 Al (×2)", "CH2CCH2*": "C to 1 Al (×3)", "H*": "H to 1 Al"}, "along_the_path": {"before": {"eV_against_the_top_on_the_structures_mesh": -0.5, "parting_C5–H8_Å": 1.11, "bonded": "C to 1 Al (×2)"}, "top": {"eV_against_the_top_on_the_structures_mesh": 0.0, "parting_C5–H8_Å": 1.43, "bonded": "C to 1 Al (×3); H to 1 Al"}, "after": {"eV_against_the_top_on_the_structures_mesh": -1.25, "parting_C5–H8_Å": 2.91, "bonded": "C to 1 Al (×3); H to 1 Al"}}, "at_the_top": {"bonds_to_the_slab_Å": {"C1–Al(s)": [2.14], "C4–Al(s)": [2.0], "C5–Al(s)": [2.53], "H8–Al(s)": [1.99]}, "own_bonds_Å": {"C1–H2": 1.1, "C1–H3": 1.1, "C1–C4": 1.44, "C4–C5": 1.43, "C5–H6": 1.1, "C5–H7": 1.11}, "bader_charge_e": -1.68, "bader_charges_e": {"C1": -0.53, "H2": 0.01, "H3": 0.01, "C4": -0.64, "C5": -0.2, "H6": 0.04, "H7": -0.01, "H8": -0.36}, "work_function_eV": {"clean": 4.22, "with_it": 4.05}, "largest_move_of_a_slab_atom_Å": 0.16, "wavenumbers_cm-1": "1089i 129 174 203 272 346 435 524 564 650 851 897 961 974 1020 1168 1198 1296 1406 1417 2904 2933 2976 3001", "structure_Å": "C1 0.00 0.00 2.11; H2 0.67 0.87 2.18; H3 0.22 -0.75 2.89; C4 -1.38 0.28 1.81; C5 -2.33 -0.69 2.23; H6 -2.16 -1.25 3.16; H7 -3.40 -0.42 2.14; H8 -2.02 -1.84 1.45; Al(s) 0.59 -0.50 0.12; Al(s) -1.74 1.21 0.07; Al(s) -3.19 -1.31 -0.07"}}, "run_times": ["a search for a fragment's poses with the learned potential PET-MAD (92 atoms): 461 s on 16 vCPUs (AMD EPYC).", "a search for a step's saddles with the learned potential PET-MAD (92 atoms): 761 s on 16 vCPUs (Intel Xeon).", "rev-vdW-DF2 search for a saddle and its ends in our DFT code, with the learned potential PET-MAD choosing the steps, 2 runs (92 atoms): 509 to 1,696 s each on 16 vCPUs (AMD EPYC, Intel Xeon).", "rev-vdW-DF2 relaxation of a slab in our DFT code (84 atoms): 53 s on 16 vCPUs (Intel Xeon).", "rev-vdW-DF2 single point on a slab in our DFT code, with a search for lower electronic states, 3 runs (84 to 92 atoms): 25 to 516 s each on 16 vCPUs (AMD EPYC, Intel Xeon).", "r²SCAN+rVV10 single point on a slab in our DFT code, with a search for lower electronic states, 2 runs (84 to 92 atoms): 101 to 214 s each on 16 vCPUs (AMD EPYC, Intel Xeon).", "optB88-vdW single point on a slab in our DFT code, with a search for lower electronic states, 2 runs (84 to 92 atoms): 37 to 45 s each on 16 vCPUs (AMD EPYC).", "RPBE single point on a slab in our DFT code, with a search for lower electronic states, 2 runs (84 to 92 atoms): 58 to 120 s each on 16 vCPUs (Intel Xeon).", "searches for saddles and their ends with a learned potential, and not DFT (92 atoms): 19 s on one shared H100.", "rev-vdW-DF2 force constants of an adsorbate by finite differences in our DFT code, 2 runs (92 atoms): 433 to 443 s each on 16 vCPUs (AMD EPYC, Intel Xeon)."]}